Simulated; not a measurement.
{"material": "amorphous Nd₂O₃ on monolayer MoTe₂", "family": "amorphous insulators on monolayer channels", "design": {"channel": "MoTe2", "host": "Nd", "guest": null, "share": 0.5, "nitrogen": 0}, "what": "one periodic stack of partly crystallised Nd₂O₃ and monolayer MoTe₂, with two interfaces", "formula": "Mo12Nd50H8O79Te24", "method": "A stack is periodic, with one perfect trigonal prismatic sheet of 12 formula units between the two faces of a film of the insulator. The film was melted and quenched alone by the learned potential PET-MAD, with every mass set to 25 u, and four hydrogens on each face, which extra anions balance (two H₂O in an oxide). Restraints kept it within 21 Å, the anions apart, and each hydrogen on an anion near its face. That potential, with D3's dispersion, laid the sheet on the film and set the stack's height. Then r²SCAN+rVV10 relaxed its atoms for up to about eight steps at Γ, and r²SCAN at one other k-point lined up the sheet and the film's middle by the potentials at their atoms. The insulator's edges are medians over 6 cells of the glass alone, which PET-MAD quenched and r²SCAN relaxed. They are from PBE0 with 1/ε∞ of exact exchange, in one snapshot of PET-MAD's zero-point and 300 K vibrations. The sheet is cut from the 2H crystal, as r²SCAN+rVV10 relaxes that. Its edges are the free sheet's in HSE06, each moved as spin–orbit coupling moves r²SCAN's. The code is our DFT code, but for the crystal, the spin–orbit shifts and the glass's ε∞, which are VASP's.", "check_against_measurements": {"summary": "This method failed its check, against 20 barriers for holes by photoemission on MoS₂ and WS₂ of one or more layers. A change of insulator was 1.31 eV off (root mean square), where 0.5 was allowed and predicting no change gives 1.28. The values were 1.0 eV off, and the worst, one each of TiO₂ and ZnO, 2.5 eV. Three changes of channel on silica were 0.95 eV off, against 0.57. Six conduction edges by internal photoemission were from 0.4 eV too low to 1.4 eV too high. These figures are from before hydrogen was tethered to the anions in the melt. The channel's gap, which the barrier for electrons subtracts, is unchecked, as are the density, the permittivity and the bonds.", "properties": {}}, "known_limit": "Where our DFT code holds a lanthanide's 4f shell in the core, it uses pslibrary's PAW files with an added f projector. That projector was set by agreement with VASP, so a repeat in VASP isn't wholly independent.", "caveats": ["The barriers rest on the dipoles of the film's faces, which the potential and the assumed amount of hydrogen set, and the standard errors leave that out. The potential feels no long-range field, and nothing keeps a film unpolarised. So a stack's barriers are for the film's middle, between faces whose own can differ by 2 eV. An insulator that is grown on a sheet may meet it quite differently, and its screening of the sheet's gap isn't included.", "A stack has a gap if r²SCAN gives it over 0.3 eV at its one k-point. The others are averaged in, and the mean is unsound if they are the majority.", "The learned potential treated Nd as La. DFT has Nd with its 4f shell in the core, so the edges leave out any 4f levels.", "By our own rule, a cell is partly crystallised if its cations' strongest Bragg peak is over half a perfect crystal's. Glassy ones have 0.15 to 0.4 of it, and some lie between.", "The hybrid's gaps of these glasses can miss those of real films by about 2 eV either way. Silica's is 9.9 eV against a measured 8.9 (Afanas'ev and Stesmans, 2000).", "The quick quench leaves defects in some films, such as molecules of water, or silicon with under four anions."], "this_stack": {"electron_barrier_ev": 3.232, "hole_barrier_ev": 0.348, "r2scan_gap_at_one_k_point_ev": 0.74}, "mean_of_all_stacks": {"electron_barrier_ev": 2.948, "hole_barrier_ev": 0.632, "percent_with_a_gap": 93.75}, "partly_crystallised": true, "strongest_bragg_peak_of_the_cations": 0.579, "closest_pair_across_without_hydrogen": {"atoms": "Te–O", "angstrom": 3.05}, "hydrogens_on_no_anion": 0, "quench_ps": 15.9, "structure_from_learned_potential": {"lattice_angstrom": [[12.271, 0.0, 0.0], [-6.135, 10.627, 0.0], [0.0, 0.0, 26.056]], "sites_fractional": [["Mo", 0.1501, 0.6603, 0.0616], ["Te", 0.822, 0.3309, 0.9935], ["Te", 0.8205, 0.3294, 0.1319], ["Mo", 0.322, 0.0001, 0.0615], ["Te", 0.9864, 0.6632, 0.9926], ["Te", 0.9882, 0.6633, 0.132], ["Mo", 0.1563, 0.1615, 0.0645], ["Te", 0.8205, 0.8288, 0.9934], ["Te", 0.8197, 0.8283, 0.1318], ["Mo", 0.318, 0.4975, 0.063], ["Te", 0.9886, 0.1626, 0.9969], ["Te", 0.9868, 0.162, 0.1314], ["Mo", 0.4912, 0.8305, 0.06], ["Te", 0.1518, 0.4953, 0.994], ["Te", 0.1526, 0.4977, 0.1323], ["Mo", 0.4906, 0.3298, 0.0641], ["Te", 0.1522, 0.9952, 0.9935], ["Te", 0.1553, 0.9944, 0.132], ["Mo", 0.6549, 0.6622, 0.0619], ["Te", 0.3236, 0.3302, 0.9976], ["Te", 0.3225, 0.3326, 0.1328], ["Mo", 0.818, 0.9933, 0.0629], ["Te", 0.4867, 0.66, 0.992], ["Te", 0.4878, 0.6643, 0.1288], ["Mo", 0.6534, 0.1649, 0.0618], ["Te", 0.3214, 0.8305, 0.9931], ["Te", 0.3214, 0.8284, 0.1263], ["Mo", 0.823, 0.4976, 0.063], ["Te", 0.4879, 0.1655, 0.9921], ["Te", 0.4878, 0.1621, 0.1319], ["Mo", 0.9869, 0.8292, 0.0628], ["Te", 0.6549, 0.4942, 0.9939], ["Te", 0.6565, 0.4982, 0.132], ["Mo", 0.9876, 0.332, 0.0636], ["Te", 0.6555, 0.9993, 0.9924], ["Te", 0.6527, 0.998, 0.1297], ["O", 0.1177, 0.3974, 0.6999], ["O", 0.6545, 0.5252, 0.3931], ["O", 0.9993, 0.674, 0.3171], ["O", 0.4667, 0.7746, 0.4648], ["O", 0.5189, 0.6135, 0.5507], ["O", 0.5932, 0.0307, 0.4247], ["O", 0.2933, 0.7481, 0.5452], ["Nd", 0.4151, 0.945, 0.4962], ["Nd", 0.7274, 0.1097, 0.6027], ["O", 0.8511, 0.3572, 0.6765], ["Nd", 0.0616, 0.4105, 0.3962], ["Nd", 0.4035, 0.433, 0.8633], ["O", 0.1884, 0.955, 0.3428], ["O", 0.6816, 0.2665, 0.3738], ["Nd", 0.7403, 0.7456, 0.3706], ["O", 0.4333, 0.3479, 0.7916], ["Nd", 0.4327, 0.0948, 0.3776], ["Nd", 0.9469, 0.5141, 0.7428], ["O", 0.8713, 0.2003, 0.4397], ["Nd", 0.3893, 0.7386, 0.6331], ["Nd", 0.0965, 0.0871, 0.3742], ["O", 0.408, 0.0953, 0.7185], ["O", 0.4675, 0.4128, 0.2834], ["Nd", 0.447, 0.6034, 0.2614], ["O", 0.119, 0.664, 0.6611], ["O", 0.0598, 0.755, 0.4879], ["Nd", 0.1007, 0.4412, 0.8328], ["O", 0.622, 0.0493, 0.527], ["Nd", 0.7376, 0.7877, 0.8432], ["O", 0.2787, 0.0179, 0.5448], ["O", 0.3689, 0.7337, 0.2874], ["O", 0.1247, 0.9251, 0.6551], ["Nd", 0.682, 0.9244, 0.4732], ["Nd", 0.1094, 0.767, 0.3972], ["O", 0.7169, 0.4439, 0.7516], ["O", 0.7129, 0.7311, 0.7609], ["Nd", 0.314, 0.2037, 0.4944], ["O", 0.3907, 0.4342, 0.4631], ["O", 0.7354, 0.7533, 0.4688], ["O", 0.5176, 0.9978, 0.3197], ["Nd", 0.5886, 0.5299, 0.7195], ["Nd", 0.6957, 0.2331, 0.4691], ["O", 0.943, 0.1932, 0.6197], ["O", 0.1824, 0.3284, 0.3561], ["O", 0.9581, 0.8604, 0.3992], ["Nd", 0.2451, 0.2869, 0.7356], ["O", 0.9333, 0.8199, 0.5777], ["O", 0.5316, 0.6515, 0.6677], ["Nd", 0.382, 0.4239, 0.6014], ["Nd", 0.3744, 0.1121, 0.8065], ["O", 0.1756, 0.0853, 0.7845], ["Nd", 0.435, 0.9114, 0.2454], ["O", 0.8382, 0.0263, 0.8831], ["O", 0.1419, 0.6204, 0.7832], ["Nd", 0.959, 0.5306, 0.5034], ["O", 0.6834, 0.8929, 0.3827], ["Nd", 0.7964, 0.4695, 0.3514], ["O", 0.9324, 0.5093, 0.4141], ["O", 0.1915, 0.6587, 0.881], ["O", 0.597, 0.8693, 0.8144], ["Nd", 0.366, 0.7446, 0.8087], ["O", 0.9823, 0.3985, 0.3126], ["O", 0.2797, 0.8902, 0.8075], ["O", 0.9028, 0.5474, 0.8344], ["O", 0.1639, 0.3274, 0.8935], ["O", 0.4959, 0.6321, 0.347], ["O", 0.1001, 0.2658, 0.7977], ["O", 0.1036, 0.4451, 0.4878], ["O", 0.0085, 0.7459, 0.7445], ["O", 0.3009, 0.1869, 0.881], ["O", 0.2628, 0.5288, 0.5952], ["O", 0.3183, 0.201, 0.3969], ["Nd", 0.4015, 0.4127, 0.3731], ["O", 0.0735, 0.1248, 0.6955], ["Nd", 0.646, 0.862, 0.7192], ["O", 0.5875, 0.8293, 0.2385], ["O", 0.4099, 0.7928, 0.7219], ["O", 0.8405, 0.8786, 0.6686], ["O", 0.9359, 0.5697, 0.5888], ["Nd", 0.1583, 0.8132, 0.5757], ["Nd", 0.9956, 0.2181, 0.5136], ["O", 0.8414, 0.3035, 0.5463], ["Nd", 0.0655, 0.1067, 0.8528], ["O", 0.7406, 0.4512, 0.5038], ["O", 0.9362, 0.1213, 0.3305], ["Nd", 0.6981, 0.4224, 0.8388], ["Nd", 0.0735, 0.279, 0.2763], ["Nd", 0.0676, 0.749, 0.8369], ["O", 0.4729, 0.1552, 0.4651], ["Nd", 0.3276, 0.59, 0.5063], ["Nd", 0.1469, 0.6108, 0.2835], ["Nd", 0.7448, 0.1014, 0.3565], ["O", 0.7128, 0.5732, 0.6413], ["O", 0.6131, 0.8884, 0.6244], ["Nd", 0.3762, 0.1147, 0.6297], ["O", 0.2011, 0.6283, 0.3732], ["Nd", 0.6934, 0.7571, 0.6009], ["O", 0.0855, 0.103, 0.4664], ["Nd", 0.4426, 0.7953, 0.375], ["O", 0.3287, 0.5378, 0.8203], ["O", 0.865, 0.0207, 0.7797], ["O", 0.3449, 0.9106, 0.6313], ["Nd", 0.977, 0.9284, 0.7431], ["Nd", 0.9394, 0.2094, 0.7191], ["Nd", 0.9511, 0.8791, 0.4894], ["Nd", 0.9296, 0.7088, 0.6511], ["O", 0.198, 0.2307, 0.5684], ["Nd", 0.0229, 0.0463, 0.6141], ["Nd", 0.7095, 0.4029, 0.5919], ["Nd", 0.2371, 0.8479, 0.7127], ["Nd", 0.0517, 0.4462, 0.6264], ["O", 0.2336, 0.4813, 0.2539], ["Nd", 0.7306, 0.0912, 0.8197], ["O", 0.4162, 0.3456, 0.6752], ["O", 0.6026, 0.1969, 0.8143], ["Nd", 0.6064, 0.5307, 0.4852], ["O", 0.3267, 0.8937, 0.4145], ["O", 0.704, 0.083, 0.725], ["O", 0.4959, 0.3477, 0.5565], ["O", 0.8552, 0.0027, 0.537], ["O", 0.6241, 0.5621, 0.8598], ["Nd", 0.64, 0.2301, 0.7192], ["Nd", 0.0687, 0.8658, 0.2728], ["O", 0.5936, 0.1996, 0.6289], ["O", 0.1356, 0.1112, 0.2722], ["O", 0.8326, 0.7832, 0.2837], ["O", 0.9571, 0.8697, 0.8392], ["O", 0.2177, 0.8212, 0.2435], ["O", 0.8936, 0.3152, 0.7904], ["H", 0.4642, 0.363, 0.2543], ["H", 0.6601, 0.8675, 0.2165], ["H", 0.2242, 0.1483, 0.2654], ["H", 0.7915, 0.8144, 0.2615], ["H", 0.2145, 0.673, 0.9166], ["H", 0.8236, 0.0304, 0.9192], ["H", 0.1577, 0.3328, 0.93], ["H", 0.3069, 0.1669, 0.9162]]}, "structure_after_r2scan": {"lattice_angstrom": [[12.271, 0.0, 0.0], [-6.135, 10.627, 0.0], [0.0, 0.0, 26.056]], "sites_fractional": [["Mo", 0.1399, 0.6529, 0.0673], ["Te", 0.8103, 0.3216, 0.9977], ["Te", 0.8089, 0.3206, 0.1353], ["Mo", 0.309, 0.9891, 0.0674], ["Te", 0.9759, 0.6551, 0.9974], ["Te", 0.9754, 0.6536, 0.1373], ["Mo", 0.1431, 0.1519, 0.0682], ["Te", 0.8089, 0.8194, 0.9982], ["Te", 0.8075, 0.819, 0.1358], ["Mo", 0.3061, 0.4876, 0.0669], ["Te", 0.9774, 0.1532, 0.9996], ["Te", 0.9759, 0.1542, 0.1366], ["Mo", 0.4799, 0.8206, 0.0659], ["Te", 0.1411, 0.4895, 0.998], ["Te", 0.1408, 0.4877, 0.1372], ["Mo", 0.4788, 0.3216, 0.0679], ["Te", 0.1421, 0.9867, 0.9982], ["Te", 0.1426, 0.9858, 0.1376], ["Mo", 0.641, 0.6503, 0.0664], ["Te", 0.3108, 0.3211, 0.9998], ["Te", 0.3097, 0.322, 0.1365], ["Mo", 0.8085, 0.9872, 0.0671], ["Te", 0.4748, 0.6514, 0.9968], ["Te", 0.4746, 0.6515, 0.1347], ["Mo", 0.6419, 0.1535, 0.066], ["Te", 0.3101, 0.8218, 0.9989], ["Te", 0.3115, 0.8196, 0.134], ["Mo", 0.8094, 0.489, 0.0668], ["Te", 0.4752, 0.1547, 0.9978], ["Te", 0.4771, 0.1535, 0.1366], ["Mo", 0.9769, 0.8203, 0.0675], ["Te", 0.6426, 0.4855, 0.9971], ["Te", 0.6442, 0.4882, 0.1369], ["Mo", 0.9773, 0.3219, 0.067], ["Te", 0.6438, 0.9879, 0.9969], ["Te", 0.6429, 0.9888, 0.1353], ["O", 0.1379, 0.3868, 0.6919], ["O", 0.657, 0.5267, 0.3939], ["O", 0.9832, 0.6647, 0.3293], ["O", 0.486, 0.7836, 0.4679], ["O", 0.5302, 0.6212, 0.5478], ["O", 0.5957, 0.0298, 0.425], ["O", 0.301, 0.7495, 0.5417], ["Nd", 0.4338, 0.9507, 0.4986], ["Nd", 0.7311, 0.1185, 0.6032], ["O", 0.8649, 0.3497, 0.6734], ["Nd", 0.057, 0.3969, 0.4025], ["Nd", 0.3829, 0.4204, 0.8504], ["O", 0.2133, 0.96, 0.3444], ["O", 0.6753, 0.2574, 0.3744], ["Nd", 0.7477, 0.7492, 0.3739], ["O", 0.4492, 0.3476, 0.7862], ["Nd", 0.4451, 0.0962, 0.383], ["Nd", 0.9374, 0.5032, 0.7397], ["O", 0.8626, 0.1847, 0.4432], ["Nd", 0.3886, 0.7413, 0.6275], ["Nd", 0.1139, 0.0971, 0.3806], ["O", 0.4069, 0.1006, 0.7136], ["O", 0.4412, 0.4217, 0.2834], ["Nd", 0.4278, 0.6096, 0.271], ["O", 0.1608, 0.6742, 0.6505], ["O", 0.0596, 0.7504, 0.486], ["Nd", 0.1164, 0.4529, 0.8256], ["O", 0.6425, 0.0578, 0.5259], ["Nd", 0.7304, 0.7845, 0.8366], ["O", 0.2936, 0.0171, 0.5397], ["O", 0.3468, 0.7321, 0.3025], ["O", 0.1424, 0.9334, 0.6495], ["Nd", 0.6982, 0.9351, 0.4723], ["Nd", 0.1291, 0.7764, 0.4027], ["O", 0.7153, 0.4399, 0.7373], ["O", 0.7178, 0.7425, 0.7547], ["Nd", 0.3317, 0.2075, 0.4955], ["O", 0.3994, 0.4385, 0.4655], ["O", 0.7485, 0.7589, 0.4664], ["O", 0.5264, 0.0015, 0.3211], ["Nd", 0.6003, 0.5428, 0.7085], ["Nd", 0.7064, 0.2424, 0.4696], ["O", 0.9523, 0.1941, 0.6094], ["O", 0.1991, 0.3416, 0.3599], ["O", 0.9755, 0.8732, 0.3943], ["Nd", 0.2481, 0.2724, 0.7241], ["O", 0.9648, 0.8318, 0.5722], ["O", 0.5379, 0.6647, 0.6626], ["Nd", 0.3982, 0.4315, 0.5986], ["Nd", 0.3708, 0.1102, 0.7993], ["O", 0.1735, 0.0792, 0.777], ["Nd", 0.3975, 0.898, 0.2578], ["O", 0.8374, 0.0279, 0.8776], ["O", 0.1401, 0.6208, 0.7758], ["Nd", 0.9682, 0.5311, 0.5057], ["O", 0.6936, 0.9002, 0.3815], ["Nd", 0.7989, 0.4659, 0.3602], ["O", 0.9071, 0.4582, 0.424], ["O", 0.1728, 0.6601, 0.8756], ["O", 0.6014, 0.8775, 0.808], ["Nd", 0.3673, 0.7573, 0.8027], ["O", 0.9778, 0.3889, 0.3177], ["O", 0.2784, 0.8919, 0.8002], ["O", 0.8865, 0.5443, 0.8232], ["O", 0.1433, 0.3208, 0.8935], ["O", 0.5021, 0.6403, 0.3514], ["O", 0.1669, 0.3026, 0.7978], ["O", 0.1062, 0.4377, 0.4917], ["O", 0.0107, 0.7452, 0.7336], ["O", 0.2917, 0.1841, 0.8741], ["O", 0.2755, 0.5296, 0.5898], ["O", 0.3335, 0.2079, 0.3987], ["Nd", 0.4152, 0.4198, 0.3777], ["O", 0.0648, 0.1156, 0.6906], ["Nd", 0.6334, 0.8599, 0.7139], ["O", 0.5369, 0.8172, 0.2298], ["O", 0.4149, 0.799, 0.7178], ["O", 0.8539, 0.8682, 0.6616], ["O", 0.9446, 0.5696, 0.5916], ["Nd", 0.1693, 0.8187, 0.5722], ["Nd", 0.9826, 0.2171, 0.517], ["O", 0.8493, 0.3099, 0.5445], ["Nd", 0.0634, 0.1143, 0.8415], ["O", 0.7512, 0.4596, 0.5047], ["O", 0.9526, 0.1367, 0.3421], ["Nd", 0.6754, 0.4237, 0.823], ["Nd", 0.0877, 0.2848, 0.2866], ["Nd", 0.0593, 0.7446, 0.8234], ["O", 0.4866, 0.1605, 0.4683], ["Nd", 0.3378, 0.5938, 0.5045], ["Nd", 0.1285, 0.6005, 0.2959], ["Nd", 0.752, 0.1094, 0.3603], ["O", 0.7178, 0.5831, 0.6328], ["O", 0.6226, 0.9002, 0.6229], ["Nd", 0.3759, 0.1181, 0.6222], ["O", 0.1728, 0.6113, 0.3834], ["Nd", 0.7011, 0.7738, 0.5957], ["O", 0.0977, 0.1069, 0.471], ["Nd", 0.4673, 0.8149, 0.3808], ["O", 0.3372, 0.565, 0.8249], ["O", 0.8953, 0.0526, 0.7773], ["O", 0.3595, 0.9203, 0.6262], ["Nd", 0.9729, 0.9269, 0.7382], ["Nd", 0.9465, 0.2141, 0.709], ["Nd", 0.9604, 0.8832, 0.4869], ["Nd", 0.9324, 0.7174, 0.645], ["O", 0.241, 0.2134, 0.5818], ["Nd", 0.0362, 0.0436, 0.6091], ["Nd", 0.7189, 0.4105, 0.59], ["Nd", 0.244, 0.8544, 0.7051], ["Nd", 0.0738, 0.4597, 0.6243], ["O", 0.2195, 0.4902, 0.2538], ["Nd", 0.7435, 0.0997, 0.8106], ["O", 0.4327, 0.364, 0.6734], ["O", 0.6057, 0.2019, 0.8076], ["Nd", 0.615, 0.5361, 0.4871], ["O", 0.339, 0.8938, 0.4187], ["O", 0.7114, 0.0864, 0.7198], ["O", 0.5117, 0.3597, 0.5522], ["O", 0.8595, 0.9868, 0.5367], ["O", 0.6086, 0.5617, 0.856], ["Nd", 0.6336, 0.2245, 0.7132], ["Nd", 0.0546, 0.8576, 0.2888], ["O", 0.6001, 0.2064, 0.6249], ["O", 0.127, 0.1018, 0.2784], ["O", 0.8322, 0.803, 0.2862], ["O", 0.9505, 0.8653, 0.8316], ["O", 0.1803, 0.7964, 0.2464], ["O", 0.9177, 0.319, 0.7845], ["H", 0.4079, 0.3533, 0.2593], ["H", 0.6248, 0.8687, 0.2377], ["H", 0.214, 0.1261, 0.2722], ["H", 0.8268, 0.8747, 0.2745], ["H", 0.1973, 0.6786, 0.911], ["H", 0.8224, 0.0332, 0.9136], ["H", 0.1259, 0.3274, 0.9289], ["H", 0.2973, 0.1668, 0.9097]]}, "definitions": "The barrier for holes is the channel's valence edge less the insulator's, and that for electrons is the insulator's conduction edge less the channel's. By our own rule, the glass's valence edge passes over one filled level for every 20 anions, which in oxides usually puts it 0.2 to 0.7 eV under the highest, and with nitrogen can put it further. Its conduction edge passes over up to as many empty levels that are spread over fewer than ten atoms.", "run_times": ["r²SCAN and HSE06 on the channel in our DFT code, 2 runs (3 to 12 atoms): 17 to 235 s each on 16 vCPUs (AMD EPYC, Intel Xeon).", "melt, quench and vibrations of the glass with PET-MAD, 6 runs (95 atoms): 1,860 to 2,078 s each on 4 vCPUs (AMD EPYC).", "r²SCAN relaxation of the glass in our DFT code, 6 runs (95 atoms): 143 to 691 s each on 16 vCPUs (AMD EPYC, Intel Xeon).", "levels of the glass in our DFT code, once with HSE06 and twice with dielectric-dependent PBE0, 6 runs (95 atoms): 255 to 420 s each on 16 vCPUs (AMD EPYC, Intel Xeon).", "melt and quench of the film with PET-MAD, 16 runs (137 atoms): 1,646 to 2,741 s each on 4 vCPUs (AMD EPYC).", "relaxation of the sheet on the film with PET-MAD and D3, 16 runs (173 atoms): 263 to 683 s each on 4 vCPUs (AMD EPYC, Intel Xeon).", "r²SCAN+rVV10 relaxation of the stack in our DFT code, 16 runs (173 atoms): 135 to 342 s each on 16 vCPUs (AMD EPYC, Intel Xeon)."]}